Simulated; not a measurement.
{"material": "amorphous Nb₃₉Ti₃₆Ba₂₅ oxide", "family": "optical oxide films and glasses", "design": {"base": "Ti", "second": "Ba", "second_percent": 25, "third": "Nb", "third_percent": 39, "fourth": null, "fourth_percent": 0}, "nominal_atomic_percent": {"Ba": 8.49, "Nb": 13.24, "O": 66.04, "Ti": 12.22}, "method": "One cell of this glass, which learned potentials quenched from the melt and DFT then relaxed. One cell's values scatter about the glass's. Springs kept the hot anions from pairing. So fast a quench leaves more disorder than a real glass has, and the composition may really crystallise or unmix. VASP then calculated the cells in r²SCAN+rVV10 at one k-point, without spin. A cell counts as relaxed if no force is over 0.15 eV/Å. A learned potential proposes how the ions follow a strain or a field, and directions in which it slides are pinned. That can leave one cell's modulus a fifth too high. The moduli are Voigt's averages, an upper bound. Neighbours are counted within 1.32 times the cation's usual distance to its three nearest anions, and their means are over the cations. The mean bond length averages each kind of bond's median. The formation energy is from the elements' crystals and molecules, whose runs had their own cutoff and k-meshes, with no correction. The electrons' responses are plain r²SCAN's. The spectrum is of independent electrons on a finer mesh, with the empty bands raised by HSE06's shift. Tauc's line is fitted where α is 30,000 to 200,000 per cm, and no gap is given where it ends well below the cells' lowest transitions. The index is at 633 nm, from ε∞ in a finite field, with that spectrum's dispersion.", "check_against_measurements": {"summary": "Against measurements on dense films and bulk glasses of oxides and oxynitrides, this method's mean error, and its root-mean-square error in a change, were: density 1% low and 5% (45 cases); Young's modulus 18% low and 21% (29 cases); index 1% high and 3% (34 cases); dielectric constant κ 3% low and 37% (76 cases); Tauc gap 13% low and 23% (31 cases, and 1 with no value). Over amorphous materials of all sorts, they were 1% high and 2% for 50 bond lengths, and 1% high and 13% for 53 coordination numbers. No formation energy or thermal conductivity was compared.", "properties": {"density": {"bar": "met", "least_change_taken_as_resolved": "12%"}, "Young's modulus": {"bar": "missed, with an error in a change of 21% (23% among films), against a bar of 11% and 64% for predicting no change", "least_change_taken_as_resolved": "26%"}, "refractive index": {"bar": "missed, with an error in a change of 4.1% among films, against a bar of 3.5% and 19% for predicting no change", "least_change_taken_as_resolved": "7%"}, "dielectric constant κ": {"bar": "missed, with an error in a change of 37% (45% among films), against a bar of 15% and 90% for predicting no change", "least_change_taken_as_resolved": "57%"}, "Tauc gap": {"bar": "missed, with an error in a change of 23%, against a bar of 9% and 39% for predicting no change", "least_change_taken_as_resolved": "26%"}, "mean bond length": {"bar": "missed, with an error in a change of 2.7% among films, against a bar of 2% and 22% for predicting no change", "least_change_taken_as_resolved": "4%"}, "mean coordination number": {"bar": "missed, with an error in a change of 13% (15% among films), against a bar of 10% and 69% for predicting no change", "least_change_taken_as_resolved": "17%"}}}, "atoms_in_the_cell": {"Ba": 8, "Nb": 14, "O": 67, "Ti": 12}, "density_g_per_cm3": 4.35, "youngs_modulus_gpa": 51.736, "mean_coordination": 5.912, "mean_bond_length_angstrom": 2.211, "formation_energy_ev_per_atom": -3.138, "bulk_modulus_gpa": 40.023, "shear_modulus_gpa": 20.138, "failures": [], "structure_from_the_learned_potential": {"cubic_cell_side_angstrom": 11.528, "positions_angstrom": {"Ba": [[5.096, 10.827, 4.189], [0.448, 8.33, 4.127], [10.829, 2.847, 1.672], [7.698, 10.826, 6.919], [1.691, 10.385, 11.501], [10.815, 9.038, 8.326], [2.55, 3.442, 8.287], [1.82, 6.037, 0.993]], "Nb": [[7.378, 10.736, 0.949], [6.687, 2.359, 2.449], [1.787, 0.285, 3.64], [9.71, 8.462, 0.63], [10.11, 0.28, 10.459], [10.515, 11.517, 4.685], [10.686, 5.76, 10.078], [4.793, 3.219, 11.474], [5.121, 0.372, 9.502], [6.73, 8.497, 9.705], [11.329, 5.225, 6.966], [4.82, 7.953, 1.347], [8.208, 3.383, 10.557], [2.292, 4.623, 4.622]], "O": [[6.422, 2.152, 4.2], [1.904, 9.008, 8.721], [6.802, 9.164, 5.004], [8.053, 1.888, 6.472], [5.839, 9.541, 1.617], [5.888, 5.259, 4.77], [6.231, 11.423, 10.925], [9.582, 11.335, 8.786], [2.944, 5.768, 10.01], [10.743, 6.165, 5.373], [8.714, 9.668, 1.797], [8.892, 4.915, 9.533], [10.367, 1.988, 4.627], [5.694, 0.697, 7.86], [6.663, 0.42, 2.193], [11.38, 11.051, 3.094], [2.012, 6.289, 4.053], [5.437, 4.812, 10.878], [6.673, 6.645, 9.158], [9.757, 7.407, 10.512], [9.785, 5.188, 2.961], [8.353, 7.095, 1.076], [8.09, 8.439, 8.276], [8.199, 6.877, 6.027], [10.5, 10.034, 5.791], [8.786, 0.344, 0.391], [4.766, 2.296, 1.721], [8.654, 4.361, 0.616], [3.266, 1.459, 3.86], [5.359, 7.77, 11.004], [0.325, 0.765, 10.537], [3.625, 4.588, 5.979], [7.808, 9.285, 10.975], [2.99, 3.536, 0.592], [6.705, 2.618, 0.143], [2.56, 10.194, 3.536], [3.966, 7.588, 8.611], [1.292, 6.583, 7.324], [0.887, 0.476, 5.261], [3.832, 4.223, 3.338], [1.482, 3.592, 3.132], [10.583, 9.973, 11.099], [5.48, 7.132, 6.405], [3.105, 8.469, 1.188], [8.616, 0.196, 4.553], [0.682, 7.109, 10.106], [9.679, 2.316, 10.594], [9.965, 3.939, 7.187], [6.592, 4.472, 2.262], [1.028, 4.059, 6.027], [3.478, 11.008, 9.445], [7.108, 4.935, 7.238], [8.524, 2.434, 2.685], [8.454, 4.031, 5.12], [5.32, 7.39, 3.309], [4.698, 4.867, 8.273], [4.337, 2.134, 10.002], [1.751, 1.215, 1.846], [0.284, 4.717, 8.849], [10.045, 6.539, 7.979], [5.657, 9.758, 8.835], [7.847, 6.594, 3.613], [7.446, 2.773, 8.919], [4.437, 6.052, 1.433], [11.185, 8.013, 1.589], [3.773, 9.916, 6.566], [11.213, 4.943, 0.06]], "Ti": [[8.198, 3.439, 7.352], [5.331, 5.379, 6.512], [5.209, 5.413, 3.056], [8.178, 6.572, 7.841], [8.567, 2.154, 4.67], [4.721, 6.068, 9.588], [9.074, 5.647, 4.664], [2.06, 7.131, 8.875], [6.598, 7.468, 4.871], [8.298, 5.569, 1.953], [2.919, 2.632, 2.316], [3.692, 9.475, 8.181]]}}, "structure_relaxed_by_dft": {"cubic_cell_side_angstrom": 11.559, "positions_angstrom": {"Ba": [[5.124, 10.861, 4.156], [0.46, 8.36, 4.146], [10.843, 2.88, 1.674], [7.741, 10.83, 6.933], [1.682, 10.388, 11.489], [10.822, 9.051, 8.402], [2.574, 3.501, 8.334], [1.82, 6.079, 0.977]], "Nb": [[7.387, 10.76, 0.943], [6.697, 2.365, 2.46], [1.783, 0.274, 3.63], [9.753, 8.499, 0.622], [10.131, 0.299, 10.493], [10.541, 11.543, 4.685], [10.692, 5.777, 10.11], [4.802, 3.237, 11.517], [5.151, 0.366, 9.529], [6.751, 8.524, 9.733], [11.344, 5.24, 6.997], [4.85, 7.967, 1.35], [8.209, 3.394, 10.599], [2.292, 4.646, 4.625]], "O": [[6.418, 2.15, 4.213], [1.91, 9.038, 8.742], [6.812, 9.183, 5.024], [8.064, 1.882, 6.475], [5.899, 9.542, 1.643], [5.922, 5.271, 4.778], [6.256, 11.435, 10.969], [9.606, 11.38, 8.816], [2.958, 5.777, 10.019], [10.751, 6.165, 5.394], [8.752, 9.686, 1.784], [8.911, 4.958, 9.621], [10.392, 1.982, 4.655], [5.755, 0.701, 7.904], [6.685, 0.432, 2.189], [11.401, 11.075, 3.089], [2.005, 6.304, 4.031], [5.457, 4.822, 10.887], [6.681, 6.672, 9.159], [9.807, 7.457, 10.518], [9.801, 5.195, 2.961], [8.409, 7.1, 1.067], [8.104, 8.46, 8.297], [8.214, 6.898, 6.024], [10.501, 10.074, 5.807], [8.817, 0.327, 0.403], [4.773, 2.298, 1.735], [8.656, 4.352, 0.639], [3.271, 1.445, 3.861], [5.407, 7.773, 11.04], [0.319, 0.769, 10.582], [3.636, 4.634, 5.979], [7.846, 9.303, 10.993], [3.002, 3.553, 0.608], [6.707, 2.625, 0.149], [2.562, 10.216, 3.528], [3.983, 7.62, 8.657], [1.273, 6.597, 7.366], [0.88, 0.451, 5.256], [3.845, 4.227, 3.357], [1.485, 3.583, 3.163], [10.604, 10.006, 11.118], [5.504, 7.133, 6.42], [3.139, 8.495, 1.167], [8.631, 0.204, 4.54], [0.701, 7.131, 10.143], [9.682, 2.321, 10.638], [9.998, 3.918, 7.241], [6.591, 4.478, 2.265], [1.038, 4.114, 6.059], [3.495, 11.048, 9.461], [7.145, 4.95, 7.257], [8.542, 2.459, 2.708], [8.484, 4.036, 5.127], [5.33, 7.404, 3.321], [4.732, 4.89, 8.292], [4.366, 2.132, 10.056], [1.749, 1.225, 1.852], [0.263, 4.739, 8.884], [10.049, 6.55, 7.991], [5.667, 9.793, 8.884], [7.85, 6.598, 3.609], [7.483, 2.813, 8.937], [4.454, 6.07, 1.44], [11.233, 8.045, 1.586], [3.815, 9.957, 6.599], [11.225, 4.975, 0.068]], "Ti": [[8.224, 3.436, 7.347], [5.356, 5.375, 6.516], [5.22, 5.426, 3.071], [8.181, 6.591, 7.846], [8.587, 2.147, 4.668], [4.748, 6.085, 9.612], [9.09, 5.659, 4.663], [2.061, 7.159, 8.914], [6.606, 7.481, 4.882], [8.314, 5.586, 1.954], [2.927, 2.633, 2.335], [3.702, 9.501, 8.214]]}}, "run_times": ["melt and quench on the learned potential PET-MAD-S 1.6 (with VASP's single points, to correct its pressure), 6 runs (97 to 103 atoms): 5,246 to 9,751 s each on 4 vCPUs (AMD EPYC, Intel Xeon).", "r²SCAN+rVV10 relaxation in VASP, 6 runs (97 to 103 atoms): 612 to 3,934 s each on 16 vCPUs (AMD EPYC, Intel Xeon).", "r²SCAN response to a field in VASP, 4 runs (97 to 103 atoms): 2,637 to 4,621 s each on 16 vCPUs (AMD EPYC).", "r²SCAN+rVV10 force constants in VASP, 4 runs (97 to 103 atoms): 1,378 to 1,878 s each on 16 vCPUs (AMD EPYC).", "r²SCAN+rVV10 elastic constants in VASP, 6 runs (97 to 103 atoms): 1,036 to 2,978 s each on 16 vCPUs (AMD EPYC, Intel Xeon).", "HSE06 levels in VASP, 4 runs (97 to 103 atoms): 359 to 623 s each on 16 vCPUs (AMD EPYC, Intel Xeon).", "r²SCAN optical spectrum in VASP, 4 runs (97 to 103 atoms): 1,091 to 2,087 s each on 16 vCPUs (AMD EPYC, Intel Xeon)."]}